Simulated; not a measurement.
{"formula": "Mg2Pd6BP", "space_group": "P-1", "property": "electric field gradients and quadrupole couplings", "method": {"name": "r²SCAN", "program": "dft", "known_error": "In our tests on 74 crystals, 83 quadrupole couplings of various elements lay typically 10% from the measured ones, and within 25% four times in five, though small ones can be far off."}, "notes": ["The gradients are for atoms at rest. Vzz is the tensor's principal value of largest size. A coupling is the size of eQVzz/h, for the isotope's tabulated quadrupole moment Q (Stone, IAEA, INDC(NDS)-0833, 2021). A site's number counts its element's sites in the structure's order."], "caution": "Some of these results are doubtful; see the notes after them.", "structure": {"cell": {"a": 5.508, "b": 5.607, "c": 5.636, "alpha": 72.58, "beta": 67.06, "gamma": 74.03}, "sites": [["Mg", "2i", 0.2201, 0.2814, 0.2985], ["Pd", "2i", 0.1495, 0.3319, 0.8311], ["Pd", "2i", 0.2706, 0.8603, 0.6697], ["Pd", "2i", 0.3112, 0.8046, 0.1704], ["B", "1a", 0, 0, 0], ["P", "1h", 0.5, 0.5, 0.5]], "relaxed_in": "r²SCAN", "starting_structure": "a calculated one from the Alexandria database"}, "values": {"sites": {"Mg": {"Vzz_1e21_V_per_m2": -1.21, "asymmetry": 0.31, "isotope": "25Mg", "quadrupole_coupling_size_MHz": 5.81, "highest_NQR_line_MHz": 1.71}, "Pd1": {"Vzz_1e21_V_per_m2": null}, "Pd2": {"Vzz_1e21_V_per_m2": null}, "Pd3": {"Vzz_1e21_V_per_m2": null}, "B": {"Vzz_1e21_V_per_m2": 0.33, "asymmetry": 0.31, "Vzz_axis": "at 70° to its shortest bond (to Pd)", "isotope": "11B", "quadrupole_coupling_size_MHz": 0.322, "highest_NQR_line_MHz": 0.163}, "P": {"Vzz_1e21_V_per_m2": 3.27, "asymmetry": 0.33}}}, "ground_state": {"method": "r²SCAN", "program": "dft", "energy_above_hull_meV_per_atom": 84, "magnetic_order": "none"}, "notes_on_the_results": {"notes": ["In 10²¹ V/m², Vzz comes out as +4.93 (asymmetry 0.20) at Pd1, +4.21 (asymmetry 0.82) at Pd2 and −5.15 (asymmetry 0.94) at Pd3. That isn't given as a value, since it's what is left of large parts that cancel, on which our codes have disagreed.", "By Löwdin's projections, B's p orbital along the axis of Vzz holds 0.86 electrons, and the two across it 0.89 each on average. These counts move charge from anions to cations, so they compare only between sites with like neighbours, and to about 0.03 electron. In our tests an imbalance of under 0.2 electron followed the gradient poorly.", "At Mg and P, a coarser mesh of k-points may change the gradient by up to a quarter, or by 0.04 × 10²¹ V/m² where it is small.", "Where the asymmetry is near 1, Vzz's sign and axis say little."]}, "run_times": {"this_property": ["r²SCAN single point with electric field gradients, 2 runs (10 atoms): 27 s (1,400 k-points) and 64 s (2,873 k-points) on 16 vCPUs (AMD EPYC).", "r²SCAN single point (10 atoms, 640 k-points): 26 s on 16 vCPUs (AMD EPYC).", "Together these used 31 vCPU-minutes."]}}